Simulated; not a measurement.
{"formula": "BaMo3O10", "space_group": "P2_1/c", "property": "Pockels effect", "method": {"name": "the symmetry of the structure as r²SCAN relaxed it, within 0.03 Å", "program": "dft", "known_error": "It is exact for that structure, but the relaxation can lose a weak distortion, and can't find one that the starting structure's symmetry forbids."}, "notes": ["The remaining notes are on the crystal's structure and ground state.", "The gap in r²SCAN is typically 20 to 30% too narrow, by our tests."], "structure": {"cell": {"a": 7.063, "b": 7.571, "c": 15.136, "beta": 106.34}, "sites": [["Ba", "4e", 0.1779, 0.1276, 0.3165], ["Mo", "4e", 0.2817, 0.1371, 0.6002], ["Mo", "4e", 0.3296, 0.6474, 0.6348], ["Mo", "4e", 0.3479, 0.6276, 0.4148], ["O", "4e", 0.1068, 0.1468, 0.6607], ["O", "4e", 0.111, 0.6113, 0.6617], ["O", "4e", 0.1464, 0.1297, 0.4877], ["O", "4e", 0.189, 0.6153, 0.3066], ["O", "4e", 0.1961, 0.636, 0.4909], ["O", "4e", 0.3439, 0.6127, 0.1195], ["O", "4e", 0.3663, 0.1205, 0.1149], ["O", "4e", 0.4318, 0.1128, 0.929], ["O", "4e", 0.4332, 0.6394, 0.9157], ["O", "4e", 0.4953, 0.135, 0.7577]], "relaxed_in": "r²SCAN", "starting_structure": "a calculated one from the Materials Project"}, "values": {"largest_r_pm_per_V": 0.0, "largest_n3r_pm_per_V": 0.0, "largest_n3r_over_the_permittivity_along_the_field_pm_per_V": 0.0}, "ground_state": {"method": "r²SCAN", "program": "dft", "energy_above_hull_meV_per_atom": 6, "magnetic_order": "none"}, "notes_on_the_results": {"notes": ["It is zero, since the crystal has an inversion centre.", "The remaining notes are on the crystal's structure and ground state.", "The crystal's relaxation began in space group P2_1 with 56 atoms in the primitive cell, and ended within 0.03 Å of the higher symmetry of space group P2_1/c."]}}